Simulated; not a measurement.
{"subject": "Segregation of As in place of Si to the coincidence interface of tetragonal MoSi2(110) with two sheets of graphene", "series": ["Guests in place of Si at the coincidence interface of tetragonal MoSi2(110) with two sheets of graphene, in which the guest changes", "As in place of Si at the interfaces of MoSi2 (C11b), in which the other material or the faces that meet changes"], "method": "Plane-wave PAW r²SCAN+rVV10, at a cutoff of 450 eV, with no spin–orbit coupling, zero-point energy or entropy. The periodic cell has 124 sites and one guest for every 0.71 nm² of the interface, 9.0 Å from its images. Its size is fixed, and its second interface, whose atoms are held, is 14.6 Å away across the MoSi2. The learned potential PET-MAD proposed forms at the interface from 101 starts. r²SCAN+rVV10 relaxed 9 of those forms, mostly the likeliest to be lowest. The perfect crystal, in a cell of 81 sites, was searched likewise. Throughout, the perfect crystal included, the guest replaces one Si atom. It may prefer another sort of site, which isn't compared here. A guest beside a vacancy wasn't tried, and a large one may lie lower there. Nor was it tried on the sites of the C or inside that, where it may lie lower. Relaxations ran to 0.015 eV/Å, looser than the program's default, on 6 k-points with a Gaussian smearing of 0.25 eV. Each energy is a single point on 36 k-points, at a smearing of 0.15 eV, with a search for lower electronic states, extrapolated to no smearing. In those the program solves a few k-points and interpolates to the rest, which isn't its default, and the search's trials take a coarser mesh. The other cells' meshes are about as dense. The other methods are such single points on r²SCAN+rVV10's lowest structures, scaled to their own volume of MoSi2: rev-vdW-DF2 (390 eV, lengths × 1.0065) and RPBE+D4 (390 eV, lengths × 0.9919). Neighbours are an element's atoms up to 1.25 times as far as its nearest. A segregation energy is a form's energy less that of the guest's lowest form in the perfect crystal, so a negative one means that the interface binds it. The perfect crystal's lowest form was also relaxed in r²SCAN in a cell of 432 sites. That changes its lowest energy by -0.05 eV in r²SCAN, -0.05 eV in RPBE and -0.05 eV in rev-vdW-DF2, and the segregation energies count from there. r²SCAN+rVV10 takes r²SCAN's change. RPBE+D4 takes RPBE's change. Whether the guest would dissolve or precipitate isn't tested.", "known_errors": "In our tests on 6 cases at interfaces, twice the area moved the lowest segregation energy by 0.04 eV on average (8% of the mean size, and at most 0.11 eV), and the change in the work of separation by 0.07 eV on average (8% of the mean size, and at most 0.18 eV). Harder searches on other potentials found a form over 0.05 eV lower, in the bulk or at the interface, in none of 20 random cases, and on the faces in 4 of 20. None of those tests had a compound wire or SiO2. In MoSi2 and WSi2 a defect's energy can converge slowly with the cell's size. So a weak binding's sign may differ at a lower coverage. ", "lab_check": "Too few measurements could be compared to pass or fail our segregation energies at interfaces. Against the only one, a loosely measured enthalpy at Al's interface with Al₂O₃, r²SCAN bound the guest too weakly, by 57% of the measured size.", "clean_interface": {"method": "r²SCAN+rVV10", "surface_cells_of_wire_and_partner": [4, 13], "angle_between_their_shortest_lattice_vectors_deg": 13.9, "wire_strain_percent": 0, "partner_principal_strains_percent": [2.1, 1.8], "wire_thickness_A": 14.6, "partner_thickness_A": 6.7, "wire_atoms_in_a_full_layer": 12, "wire_atoms_added_at_the_interface": 0, "wires_outer_layers": [{"atoms": 12, "spacing_from_the_partners_first_layer_A": 3.38}], "pairs_across_the_interface": {"Mo-C": {"shortest_A": 3.4}, "Si-C": {"shortest_A": 3.37}}, "work_of_separation_J_m2": 0.48, "work_of_parting_one_layer_within_the_wire_J_m2": 4.67, "found_by": "learned potentials' searches over translations and the number of the wire's formula units, with the lowest forms relaxed in r²SCAN+rVV10. The orientation and termination were chosen, and the interface was kept sharp."}, "in_the_perfect_crystal": [{"form": "in place of Si", "r²SCAN+rVV10": {"site_without_the_guest": {"neighbours": "9 Si at a mean 2.87 Å and 5 Mo at a mean 2.60 Å", "Voronoi_volume_A3": 13.3}, "guest_to_neighbours_A": {"Mo": [2.6, 2.6, 2.6, 2.6, 2.62], "Si": [2.63, 2.68, 2.68, 2.68, 2.68, 3.21, 3.21, 3.21, 3.21]}, "guest_Voronoi_volume_A3": 13.7, "largest_move_of_the_host_A": 0.06, "guest_Bader_charge_e": -0.54}}], "at_the_interface": [{"form": "in place of Si, 1.7 Å from the plane", "such_places_per_nm2": 1.42, "r²SCAN+rVV10": {"site_without_the_guest": {"neighbours": "5 Si at a mean 2.72 Å, 4 Mo at a mean 2.60 Å and 9 C at a mean 3.88 Å", "Voronoi_volume_A3": 16.2}, "guest_to_neighbours_A": {"Si": [2.59, 2.73, 2.76, 2.86], "Mo": [2.62, 2.62, 2.71, 2.76], "C": [3.13, 3.36, 3.4, 3.57, 3.8, 3.85]}, "guest_Voronoi_volume_A3": 17.4, "largest_move_of_the_host_A": 0.11, "guest_Bader_charge_e": -0.47, "segregation_energy_eV": -0.8}}, {"form": "in place of Si, 1.7 Å from the plane", "such_places_per_nm2": 1.42, "r²SCAN+rVV10": {"site_without_the_guest": {"neighbours": "4 Si at a mean 2.60 Å, 4 Mo at a mean 2.60 Å and 8 C at a mean 3.85 Å", "Voronoi_volume_A3": 16.2}, "guest_to_neighbours_A": {"Si": [2.6, 2.74, 2.76, 2.85], "Mo": [2.62, 2.62, 2.71, 2.77], "C": [3.13, 3.34, 3.48, 3.52, 3.83, 3.87]}, "guest_Voronoi_volume_A3": 17.4, "largest_move_of_the_host_A": 0.11, "guest_Bader_charge_e": -0.48, "segregation_energy_eV": -0.79}}, {"form": "in place of Si, 1.7 Å from the plane (the roomiest site)", "such_places_per_nm2": 1.42, "r²SCAN+rVV10": {"site_without_the_guest": {"neighbours": "4 Si at a mean 2.60 Å and 4 Mo at a mean 2.60 Å", "Voronoi_volume_A3": 16.2}, "guest_to_neighbours_A": {"Si": [2.59, 2.74, 2.76, 2.84], "Mo": [2.62, 2.62, 2.71, 2.74], "C": [3.26, 3.3, 3.5, 3.58, 3.77, 3.79, 3.84, 3.91]}, "guest_Voronoi_volume_A3": 17.3, "largest_move_of_the_host_A": 0.11, "guest_Bader_charge_e": -0.48, "segregation_energy_eV": -0.77}}, {"form": "in place of Si, 1.7 Å from the plane", "such_places_per_nm2": 1.42, "r²SCAN+rVV10": {"site_without_the_guest": {"neighbours": "4 Si at a mean 2.61 Å, 4 Mo at a mean 2.60 Å and 8 C at a mean 3.82 Å", "Voronoi_volume_A3": 16.2}, "guest_to_neighbours_A": {"Si": [2.58, 2.74, 2.77, 2.84], "Mo": [2.62, 2.62, 2.71, 2.74], "C": [3.26, 3.26, 3.56, 3.56, 3.82, 3.83, 3.84, 3.84]}, "guest_Voronoi_volume_A3": 17.4, "largest_move_of_the_host_A": 0.15, "guest_Bader_charge_e": -0.48, "segregation_energy_eV": -0.77}}, {"form": "in place of Si, 1.7 Å from the plane", "such_places_per_nm2": 1.42, "r²SCAN+rVV10": {"site_without_the_guest": {"neighbours": "6 Si at a mean 2.79 Å, 4 Mo at a mean 2.60 Å and 8 C at a mean 3.82 Å", "Voronoi_volume_A3": 16.2}, "guest_to_neighbours_A": {"Si": [2.6, 2.73, 2.74, 2.83], "Mo": [2.62, 2.62, 2.71, 2.74], "C": [3.31, 3.33, 3.49, 3.54, 3.69, 3.7, 3.97, 3.99]}, "guest_Voronoi_volume_A3": 17.3, "largest_move_of_the_host_A": 0.1, "guest_Bader_charge_e": -0.48, "segregation_energy_eV": -0.77}}, {"form": "in place of Si, 1.7 Å from the plane", "such_places_per_nm2": 1.42, "r²SCAN+rVV10": {"site_without_the_guest": {"neighbours": "6 Si at a mean 2.79 Å and 4 Mo at a mean 2.60 Å", "Voronoi_volume_A3": 16.2}, "guest_to_neighbours_A": {"Si": [2.59, 2.74, 2.74, 2.83], "Mo": [2.62, 2.62, 2.71, 2.73], "C": [3.35, 3.39, 3.47, 3.52, 3.61, 3.65, 4.03, 4.09]}, "guest_Voronoi_volume_A3": 17.3, "largest_move_of_the_host_A": 0.1, "guest_Bader_charge_e": -0.48, "segregation_energy_eV": -0.76}}, {"form": "in place of Si, 3.9 Å from the plane (the tightest site)", "such_places_per_nm2": 1.42, "r²SCAN+rVV10": {"site_without_the_guest": {"neighbours": "5 Mo at a mean 2.59 Å and 7 Si at a mean 2.77 Å", "Voronoi_volume_A3": 13.2}, "guest_to_neighbours_A": {"Mo": [2.5, 2.6, 2.6, 2.62, 2.62], "Si": [2.63, 2.67, 2.67, 2.7, 2.71, 3.2, 3.2, 3.23, 3.23]}, "guest_Voronoi_volume_A3": 13.7, "largest_move_of_the_host_A": 0.12, "guest_Bader_charge_e": -0.53, "segregation_energy_eV": -0.11}}], "lowest_form": {"segregation_energy_eV": {"r²SCAN+rVV10": -0.8, "rev-vdW-DF2": -0.86, "RPBE+D4": -0.8}, "agreement": "The methods agree on the sign. In r²SCAN+rVV10, rev-vdW-DF2 and RPBE+D4 the interface binds the guest. They span 0.06 eV, or 7% of the largest."}, "cohesion": {"method": "The cell is parted between its two materials by 13 Å of vacuum, with a dipole correction, and relaxed. The change in the work of separation is the guest's energy on the faces less that in its lowest form at the interface (Rice and Wang's measure), so a positive one strengthens it and a negative one embrittles it. This is ideal brittle parting, with no plasticity, and it matters only as far as the guest gathers there. r²SCAN+rVV10 relaxed 2 of the potential's forms on the faces. The two materials stay joined at the cell's second interface.", "lab_check": "This sort missed its lab check, of the sign of a guest's effect on adhesion. With the guest in the lowest form that counted on either face, r²SCAN (in some cases r²SCAN+rVV10) had the right sign in 12 of 13 cases where it lowers a measured adhesion, and in 6 of 11 where it raises one (3 of 11 before we found values on oxides' faces unsound, and stopped counting them). With the guest kept on the wire's face those were 9 of 13 and 9 of 11. Most of the measurements are loose, and a bare face can be far more reactive than a real one.", "with_the_guest_on_the_face_of_the_wire": {"form": "in place of Si, 0.4 Å beyond the outermost plane of the face of MoSi2", "r²SCAN+rVV10": {"site_without_the_guest": {"neighbours": "4 Si at a mean 2.60 Å and 4 Mo at a mean 2.60 Å"}, "guest_off_that_site_A": 0.4, "guest_to_neighbours_A": {"Si": [2.6, 2.77, 2.77, 2.99], "Mo": [2.64, 2.64, 2.75, 2.89]}, "largest_move_of_the_host_A": 0.11, "guest_Bader_charge_e": -0.53, "change_in_work_function_eV": 0.11, "segregation_energy_eV": -0.8}, "change_in_work_of_separation_eV_per_guest": {"r²SCAN+rVV10": 0.0, "rev-vdW-DF2": -0.01, "RPBE+D4": 0.07}, "at_this_coverage": {"r²SCAN+rVV10": {"J_m2": 0.0, "percent_of_the_clean_work": 0.0}}, "agreement": "In RPBE+D4 it raises the work of this parting, which may not be the easiest. In r²SCAN+rVV10 and rev-vdW-DF2 the value is within 0.05 eV of zero. They span 0.08 eV, or 114% of the largest."}, "with_the_guest_on_the_face_of_the_other_material": "No form there counted, so there's no value, though that parting may be the easier one."}, "structure": {"about": "The lowest form at the interface, relaxed in r²SCAN+rVV10, in Å, from the guest outwards. The interface is normal to z.", "cell": [[9.019, 0.0, 0.0], [4.488, 7.823, 0.0], [0.143, -0.216, 21.327]], "atoms": "As 0.00 0.00 0.00; Si -2.22 -1.31 -0.30; Mo -2.22 1.36 -0.33; Mo 0.10 -2.60 -0.33; Mo 2.34 1.34 -0.33; Si 0.10 2.72 -0.27; Si 2.43 -1.28 -0.27; Mo -1.03 -0.61 -2.49; Si 1.22 0.70 -2.49; C 0.01 0.32 3.11; Si -1.06 1.99 -2.48; C -1.03 -0.68 3.13; Si 1.21 -1.93 -2.48; C 1.39 -0.08 3.10; C -0.34 1.73 3.11; C -0.68 -2.08 3.10; C 1.75 -1.48 3.10; C -2.42 -0.28 3.11; C 0.71 -2.48 3.09; C 2.43 0.93 3.09; C -1.73 2.13 3.09; Si -3.29 0.70 -2.49; Si -1.02 -3.22 -2.49; C 0.69 2.73 3.11; C -2.77 1.13 3.08; Mo 1.20 3.29 -2.54; Mo 3.47 -0.62 -2.55; C 2.08 2.33 3.10; Si -4.46 0.04 -0.29; Si 2.32 3.91 -0.28; Si -3.31 -1.93 -2.51; Si 3.45 1.98 -2.50; C -1.72 -3.09 3.12; Si 0.07 0.03 -4.76; C 3.14 -1.88 3.11; C -3.46 -1.28 3.12; C 3.82 0.53 3.10; C 1.06 -3.89 3.10; Mo -4.41 -2.58 -0.35; C -2.09 3.54 3.10; C -3.11 -2.68 3.12; Si 4.59 2.65 -0.28; Si -2.16 -1.26 -4.76; Mo -2.17 1.33 -4.77; Mo 0.09 -2.57 -4.77; Si 0.08 2.64 -4.77; Si 2.35 -1.26 -4.77; Mo 2.33 1.34 -4.78; C 3.12 3.33 3.11; C -4.84 -0.88 3.12; C 4.86 1.53 3.10; C 4.51 2.93 3.11; C -4.15 -3.69 3.11; C 0.00 0.44 6.42; C 0.35 -0.96 6.43; Si -4.43 0.03 -4.78; Si -2.19 3.94 -4.77; Si 2.32 3.94 -4.78; C -1.39 0.85 6.42; C 1.04 1.44 6.42; C -0.69 -1.97 6.43; C 1.74 -1.37 6.43; C -2.43 -0.16 6.43; Si -5.54 -3.22 -2.50; C -2.08 -1.56 6.43; C 2.42 1.04 6.42; Mo -4.42 -2.57 -4.78; C 2.77 -0.36 6.44; C -1.74 2.25 6.43; Mo 5.71 3.30 -2.55; C 0.69 2.85 6.45; Si 4.59 2.65 -4.77; Mo -1.04 -0.62 -7.03; C -5.54 -3.28 3.11; Si 1.22 0.69 -7.03; C -0.70 3.25 6.43; C -0.34 -3.37 6.43; C 2.09 -2.77 6.43; Si -1.06 1.99 -7.03; Si 1.21 -1.93 -7.03; C -3.81 0.24 6.44; C 1.05 -3.77 6.44; C 3.46 2.05 6.43; C -3.12 -2.56 6.44; Si -6.71 -3.90 -0.28; Si -3.29 0.69 -7.03; Si -1.03 -3.22 -7.03; Mo 1.20 3.29 -7.03; Mo 3.47 -0.62 -7.03; C 3.11 3.45 6.43; Si -3.30 -1.92 -7.03; C -2.76 -3.97 6.45; Si 3.45 1.99 -7.03; C -4.85 -0.76 6.45; C -4.50 -2.17 6.43; C 4.85 1.65 6.44; C -5.54 -3.17 6.43; C 5.89 2.65 6.46; Si 0.07 0.02 -9.31; Si -5.54 -3.22 -7.03; Mo -2.18 1.34 -9.27; Mo 0.09 -2.58 -9.27; Si -2.15 -1.26 -9.31; Mo 5.71 3.29 -7.03; Mo 2.33 1.34 -9.27; Si 0.09 2.65 -9.31; Si 2.36 -1.26 -9.31; Si 1.38 0.49 9.81; Mo -0.89 -0.84 9.85; Si -0.94 1.76 9.80; Si 1.34 -2.16 9.80; Si -3.13 0.49 9.80; Si -4.44 0.03 -9.31; Si -2.20 3.94 -9.31; Si 2.31 3.94 -9.31; Mo 1.33 3.08 9.85; Si -0.86 -3.43 9.80; Mo 3.61 -0.83 9.85; Si -3.18 -2.15 9.80; Si 3.57 1.76 9.78; Mo -4.42 -2.57 -9.28; Si 4.60 2.65 -9.31; Si -5.38 -3.42 9.79; Mo 5.86 3.07 9.84"}, "run_times": ["r²SCAN+rVV10 stresses of the perfect crystal, for its lattice, in the DFT code (3 atoms): 45 s on 16 vCPUs (AMD EPYC).", "relaxations with the learned potential PET-MAD, which propose the guest's sites, 3 runs (81 to 124 atoms): 70 to 252 s each on 16 vCPUs (AMD EPYC, Intel Xeon).", "r²SCAN+rVV10 relaxation, 17 runs (81 to 124 atoms): 80 to 762 s each on 8 vCPUs (AMD EPYC, Intel Xeon).", "r²SCAN+rVV10 single point, with a search for lower electronic states, in the DFT code, 10 runs (81 to 124 atoms): 321 to 1,462 s each on 8 vCPUs (AMD EPYC, Intel Xeon).", "rev-vdW-DF2 stresses of the perfect crystal, for its lattice, in the DFT code (3 atoms): 36 s on 16 vCPUs (Intel Xeon).", "rev-vdW-DF2 single point, with a search for lower electronic states, in the DFT code, 8 runs (81 to 124 atoms): 112 to 1,047 s each on 8 vCPUs (AMD EPYC, Intel Xeon).", "RPBE+D4 stresses of the perfect crystal, for its lattice, in the DFT code (3 atoms): 41 s on 16 vCPUs (AMD EPYC).", "RPBE+D4 single point, with a search for lower electronic states, in the DFT code, 6 runs (81 to 124 atoms): 118 to 726 s each on 8 vCPUs (AMD EPYC, Intel Xeon).", "r²SCAN+rVV10 single point, with a search for lower electronic states, in the DFT code (124 atoms): 36 s on one H200.", "r²SCAN+rVV10 single point, with a search for lower electronic states, in the DFT code (124 atoms): 406 s on 16 vCPUs (AMD EPYC).", "r²SCAN relaxation (81 atoms): 152 s on 8 vCPUs (Intel Xeon).", "r²SCAN single point, with a search for lower electronic states, in the DFT code, 2 runs (81 atoms): 231 to 473 s each on 8 vCPUs (AMD EPYC, Intel Xeon).", "PBEsol stresses of the perfect crystal, for its lattice, in the DFT code (3 atoms): 20 s on 16 vCPUs (AMD EPYC).", "PBEsol single point, with a search for lower electronic states, in the DFT code, 2 runs (81 atoms): 78 to 97 s each on 8 vCPUs (AMD EPYC).", "RPBE stresses of the perfect crystal, for its lattice, in the DFT code (3 atoms): 19 s on 16 vCPUs (AMD EPYC).", "RPBE single point, with a search for lower electronic states, in the DFT code, 2 runs (81 atoms): 99 to 110 s each on 8 vCPUs (AMD EPYC).", "r²SCAN relaxation (432 atoms): 19 s on one H100.", "r²SCAN single point, with a search for lower electronic states, in the DFT code, 2 runs (432 atoms): 55 to 69 s each on one H100.", "PBEsol single point, with a search for lower electronic states, in the DFT code, 2 runs (432 atoms): 24 to 35 s each on one H100.", "RPBE single point, with a search for lower electronic states, in the DFT code, 2 runs (432 atoms): 21 to 32 s each on one H100.", "rev-vdW-DF2 single point, with a search for lower electronic states, in the DFT code, 2 runs (432 atoms): 22 to 34 s each on one H100."]}